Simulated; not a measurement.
{"formula": "InS", "space_group": "R3m", "property": "relaxed structure and formation energy", "method": {"name": "r²SCAN", "program": "dft", "known_error": "On layered and molecular crystals in our tests, it missed measured formation enthalpies by 0.09 eV per atom on average, and without dispersion forces made volumes 4% too large. Its competing phases and elements may have used any of our builds. Put on one zero, their energies agreed within 0.13 meV per atom in nine of ten, but about one magnetic run in fifty ended in another state."}, "notes": ["A learned potential took the relaxation's first steps, and DFT finished it. No distortion of lower symmetry was looked for, except any that an order of spins or orbitals brings, so the crystal may be unstable against one.", "The hull is built from a list of measured and predicted phases of these elements, in the same method. Most of those were relaxed by a learned potential and then loosely by DFT, which in a few left the potential's cell as it was.", "A label such as In1 counts that element's sites, in the structure's order.", "The formation energy is relative to tetragonal In and orthorhombic S₈."], "caution": "Some of these results are doubtful; see the notes after them.", "values": {"formation_energy_eV_per_atom": -0.608, "energy_above_hull_meV_per_atom": 98, "cohesive_energy_eV_per_atom": 3.28, "band_gap_eV": 0.85, "gap_is_direct": false, "least_direct_gap_eV": 1.5, "density_g_per_cm3": 5.04, "volume_Å3_per_atom": 24.19, "magnetic_order": "none", "dimensions_of_bonding": 2, "is_polar": true, "nearest_neighbours_Å": {"In–S": 2.58}, "neighbours": {"In1": "6 S (3 at 2.58 and 3 at 2.73 Å) [InS₆ octahedron, angles 88 to 96°]", "In2": "6 S (3 at 2.95 and 3 at 3.52 Å)", "S1": "6 In (3 at 2.58 and 3 at 3.52 Å)", "S2": "6 In (3 at 2.73 and 3 at 2.95 Å)"}, "shortest_distances_of_other_pairs_Å": {"In–In": 3.82}, "lowest_mixture_of_other_formulas": [{"formula": "In6S7", "space_group": "P2_1/m", "share_of_atoms": 0.65, "formation_energy_eV_per_atom": -0.707, "structure_is_from": "the Materials Project"}, {"formula": "In4S3", "space_group": "Pnnm", "share_of_atoms": 0.35, "formation_energy_eV_per_atom": -0.588, "structure_is_by_analogy": true}], "energy_above_that_mixture_meV_per_atom": 57}, "measured": ["Measured on InS (Pnnm): band gap 1.9 eV (single crystal, 300 K, optical measurements).", "Measured on InS (orthorhombic, Pnnm): band gap 2.11 eV (single crystal, 10 K, optical absorption).", "Measured on InS (Pnnm): density 5.18 g/cm³.", "Measured on InS (Pnnm): formation enthalpy -32 kcal/mol (298 K).", "Measured on InS (Pnnm): formation enthalpy -133.9 kJ/mol (298 K).", "Measured on InS (Pnnm): smallest direct gap 2.45 eV (single crystal, 290 K, electroreflectance).", "Measured on InS (β, orthorhombic): smallest direct gap 2.58 eV.", "Measured on InS (orthorhombic, Pnnm): smallest direct gap 2.58 eV (single crystal, 10 K, optical absorption).", "Measured on InS (Pnnm): volume 23.29 Å³/atom (diffraction)."], "structure": {"cell": {"a": 3.824, "c": 22.914}, "sites": [["In", "3a", 0, 0, 0], ["In", "3a", 0, 0, 0.1778], ["S", "3a", 0, 0, 0.3916], ["S", "3a", 0, 0, 0.5964]], "relaxed_in": "r²SCAN", "before_relaxation": {"source": "a calculated one from the Alexandria database", "space_group": "R3m", "cell": {"a": 3.865, "c": 22.35}, "sites": [["In", "3a", 0, 0, 0], ["In", "3a", 0, 0, 0.1709], ["S", "3a", 0, 0, 0.3977], ["S", "3a", 0, 0, 0.5989]]}}, "notes_on_the_results": {"notes": ["Through its 6 S, each In shares a face with 1 In, edges with 9 In, and corners with 9 In (In–S–In 132 to 175°).", "The strongest bonds, judged by their lengths, form layers, and the shortest contact between those is In–S at 3.52 Å.", "The crystal lies 98 meV per atom above another structure of this formula, one built by analogy with a form of InSe, in space group P6_3/mmc. That structure has a formation energy of −0.707 eV per atom and 27.6 Å³ per atom, and is listed with 8 atoms in its primitive cell. On its own mesh of k-points, that structure's gap is 1.4 eV in r²SCAN.", "Another structure of this formula, a measured one (COD 1540925) in space group Pnnm, lies 94 meV per atom below the crystal.", "No moments survive from a start with parallel spins.", "The band gap is indirect, from the zone-boundary point k = (0, 0, 1.5) to a point near k = (0.31, 0.32, 1.49). The least direct gap lies at the zone-boundary point k = (0, 0, 1.5). Here k is in the reciprocal axes of the conventional cell.", "At its size, the gap in r²SCAN is typically 20 to 40% too narrow, by our tests, and can be under half the real one."]}, "run_times": {"relaxation_and_ground_state": ["The learned potential PET-MAD, first guess at the structure, which DFT may not use (4 atoms): 20 s on 4 vCPUs (AMD EPYC).", "r²SCAN single point (4 atoms, 100 k-points, spin-polarised): 6 s on 4 vCPUs (AMD EPYC).", "r²SCAN relaxation, 2 runs (4 atoms): 9 s (400 k-points, 2 steps) and 13 s (242 k-points, 7 steps) on 4 vCPUs (AMD EPYC).", "r²SCAN single point with band energies, 3 runs (4 atoms, 256 k-points): from 7 s (bands at 15 k-points) to 13 s (bands at 155 k-points) on 4 vCPUs (AMD EPYC), summing to 29 s.", "Together these used 5.1 vCPU-minutes."]}}